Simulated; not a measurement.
{"formula": "C7H15B10CoS2", "space_group": "P-1", "property": "magnetic ground state among collinear orders", "method": {"name": "r²SCAN+rVV10", "program": "dft", "known_error": "On insulators without a U in our tests, it told rightly whether a magnet has a net moment or is an antiferromagnet in 124 of 135, missed measured ordered moments by 0.4 μB on average, and gave an order to 9 of 22 that really have none. Its competing phases and elements may have used any of our builds. Put on one zero, their energies agreed within 0.13 meV per atom in nine of ten, but about one magnetic run in fifty ended in another state."}, "notes": ["The moments are spins alone, and a site's is that within a sphere whose radius is about 0.4 of its atom's shortest bond.", "A label such as Co2 counts that element's sites, in the structure's order.", "Without a U, the gap in r²SCAN+rVV10 of a compound with moments on an open d shell can be several times too narrow."], "caution": "Some of these results are doubtful; see the notes after them.", "values": {"magnetic_order": "ferromagnetic", "kind_of_order_is_decided_in_this_method": false, "net_moment_μB_per_formula_unit": 1.0, "magnetisation_T": 0.033, "site_moments_μB": {"Co2": 1.59, "S2": 0.04}}, "structure": {"cell": {"a": 7.034, "b": 10.259, "c": 11.117, "alpha": 62.36, "beta": 82.03, "gamma": 84.54}, "sites": [["Co", "1a", 0, 0, 0], ["Co", "1h", 0.5, 0.5, 0.5], ["B", "2i", -0.0004, 0.2472, 0.3448], ["B", "2i", 0.0557, 0.4365, 0.2547], ["B", "2i", 0.0959, 0.3244, 0.1704], ["B", "2i", 0.1102, 0.3288, 0.424], ["B", "2i", 0.1798, 0.1472, 0.2896], ["B", "2i", 0.19, 0.1519, 0.4455], ["B", "2i", 0.2687, 0.4532, 0.1428], ["B", "2i", 0.3447, 0.2747, 0.1634], ["B", "2i", 0.4034, 0.1682, 0.3334], ["B", "2i", 0.4591, 0.3561, 0.241], ["C", "2i", 0.1569, 0.1202, 0.8198], ["C", "2i", 0.1835, 0.9668, 0.8585], ["C", "2i", 0.2138, 0.145, 0.9255], ["C", "2i", 0.256, 0.8969, 0.9883], ["C", "2i", 0.275, 0.0069, 0.0298], ["C", "2i", 0.2764, 0.4443, 0.2994], ["C", "2i", 0.3523, 0.2821, 0.4078], ["H", "2i", 0.0022, 0.343, 0.0822], ["H", "2i", 0.0523, 0.4609, 0.7671], ["H", "2i", 0.0532, 0.3582, 0.5137], ["H", "2i", 0.0957, 0.2019, 0.7296], ["H", "2i", 0.1608, 0.7903, 0.6161], ["H", "2i", 0.1466, 0.9119, 0.8028], ["H", "2i", 0.147, 0.0355, 0.29], ["H", "2i", 0.177, 0.0536, 0.5574], ["H", "2i", 0.2042, 0.2488, 0.9291], ["H", "2i", 0.2835, 0.7804, 0.0482], ["H", "2i", 0.3034, 0.5661, 0.0448], ["H", "2i", 0.3193, 0.9879, 0.126], ["H", "2i", 0.4298, 0.2578, 0.0716], ["H", "2i", 0.3854, 0.5984, 0.7806], ["H", "2i", 0.4684, 0.9195, 0.6293], ["S", "2i", 0.3447, 0.5949, 0.3211], ["S", "2i", 0.4901, 0.2762, 0.5334]], "relaxed_in": "r²SCAN+rVV10", "starting_structure": "a measured one from the Crystallography Open Database"}, "ground_state": {"method": "r²SCAN+rVV10", "program": "dft", "energy_above_hull_meV_per_atom": 202}, "notes_on_the_results": {"notes": ["Its volume ends 7% smaller than in the measured structure from which it began. The calculation leaves out thermal and zero-point expansion.", "The magnetic order is undecided, since the lowest states are too close to rank with confidence. One of them has opposed spins and no net moment, and the values are for another. The spins lie 7.0 Å or more apart and hardly couple, so they would be paramagnetic at all but the lowest temperatures.", "This is the lowest state found from nine collinear starts. With the full k-points, and relaxed only where that promised a gain, the best other state, in which the share of Co2–Co2 pairs that are opposed is all at 7.03 Å, none at 10.26 Å and none at 11.09 Å, lies within 0.1 meV per magnetic atom of it. The atoms that count as magnetic here are half of the Co.", "Other spin states of Co were relaxed from the one that is given, of a net 2 μB per Co, with any net moment held. They kept its symmetry, so another distortion could lower them. The state without spin polarisation lies 1047 meV per Co higher, and has no gap, so it may well need such a distortion. Holding a net 4 μB per Co in place of 2 costs 1.6 eV with no atom moved, so that wasn't relaxed."]}}